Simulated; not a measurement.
{"formula": "Cs2RbGaBi2", "space_group": "Ibam", "property": "band gap", "method": {"name": "HSE06, without phonons or spin–orbit coupling, but for the values that name the coupling", "program": "dft", "known_error": "In our tests on 56 compounds of Tl, Pb or Bi, HSE06 without spin–orbit coupling missed the measured gap by 0.5 eV on average, and was usually too wide."}, "notes": ["HSE06's band edges were sought on its k-mesh, at points where the ground state's bands lie at or near their edges, and where its own levels pointed to a narrower gap. So a place that symmetry doesn't fix is usually taken from those bands, and is only rough.", "The change that spin–orbit coupling makes to the gap is from HSE06 made self-consistent with it.", "The gap with the coupling is the one to compare with measurement.", "In our tests on 16 gaps under 4 eV, HSE06 with the coupling was 0.2 eV narrower than measured on average, and it can be 1 eV narrower in an ionic crystal.", "Coordinates of k are in the reciprocal axes of the conventional cell.", "The remaining notes are on the crystal's structure and ground state.", "The ground state's two gaps alone don't show whether spin–orbit coupling has inverted the bands."], "caution": "Some of these results are doubtful; see the notes after them.", "values": {"band_gap_eV": 0.64, "gap_type": "indirect", "valence_top_at": "near k = (0, 0.51, 0)", "conduction_bottom_at": "Γ", "least_direct_gap_eV": 0.7, "least_direct_gap_at": "Γ", "band_gap_with_spin_orbit_eV": 0.2, "least_direct_gap_with_spin_orbit_eV": 0.24}, "structure": {"cell": {"a": 8.628, "b": 16.311, "c": 7.567}, "sites": [["Cs", "8j", 0.2276, 0.3317, 0], ["Rb", "4a", 0, 0, 0.25], ["Ga", "4b", 0.5, 0, 0.25], ["Bi", "8j", 0.1784, 0.5902, 0]], "relaxed_in": "r²SCAN+rVV10", "starting_structure": "a calculated one from the Alexandria database"}, "ground_state": {"method": "r²SCAN+rVV10", "program": "dft", "energy_above_hull_meV_per_atom": 22, "band_gap_eV": 0.41, "band_gap_with_spin_orbit_eV": 0.11, "magnetic_order": "none"}, "notes_on_the_results": {"notes": ["At their nearest, the two edges' k-points lie 0.20 Å⁻¹ apart.", "In so narrow a gap the coupling may have inverted the bands, which this calculation doesn't check."]}, "run_times": {"this_property": ["HSE06 single point with band energies, 2 runs (12 atoms, 32 k-points, bands at 7 k-points): 21 to 27 s each on 32 vCPUs (Intel Xeon).", "HSE06 single point with band energies (12 atoms, 9 k-points, bands at 9 k-points): 31 s on 16 vCPUs (Intel Xeon).", "HSE06+SOC single point with band energies, 3 runs (12 atoms, 32 k-points): from 2.5 min (bands at 2 k-points) to 4.9 min (bands at 5 k-points) on 32 vCPUs (Intel Xeon), summing to 10 min.", "Together these used 6.1 vCPU-hours."]}}